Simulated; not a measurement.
{"formula": "Sr4N2Te", "space_group": "Cmcm", "property": "effective masses", "method": {"name": "r²SCAN+rVV10 without spin–orbit coupling or phonons, as the bare bands' conductivity masses, averaged over each edge's carriers at 300 K", "program": "The DFT code and BoltzTraP2 26.3.1"}, "notes": ["A carrier's mass is the harmonic mean over directions.", "The distance to the next band is the least at one k-point, among the states within 0.1 eV of the edge.", "Coordinates of k are in the reciprocal axes of the conventional cell.", "The remaining notes are on the crystal's structure and ground state.", "Without spin–orbit coupling, a narrow gap in r²SCAN+rVV10 of a compound of Sb, Te, Hg or Tl can be too wide as well as too narrow."], "caution": "Some of these results are doubtful; see the notes after them.", "structure": {"cell": {"a": 4.074, "b": 13.152, "c": 13.29}, "sites": [["Sr", "4a", 0, 0, 0], ["Sr", "4c", 0, 0.4219, 0.25], ["Sr", "8f", 0, 0.2624, 0.5972], ["N", "8f", 0, 0.3601, 0.0665], ["Te", "4c", 0, 0.1086, 0.25]], "relaxed_in": "r²SCAN+rVV10", "starting_structure": "a calculated one from the Alexandria database"}, "values": {"electron_mass_mₑ": 0.4, "electron_masses_by_direction_mₑ": {"along b": 0.38, "along a": 0.4, "along c": 0.43}, "electron_density_of_states_mass_mₑ": 0.37, "effective_density_of_conduction_states_at_300_K_per_cm3": 5.6e+18, "conduction_bottom_at": "Γ", "distance_to_the_next_conduction_band_eV": 0.36, "hole_mass_mₑ": 1.7, "hole_masses_by_direction_mₑ": {"along a": 0.96, "along b": 2.9, "along c": 3.0}, "hole_density_of_states_mass_mₑ": 1.8, "effective_density_of_valence_states_at_300_K_per_cm3": 6.1e+19, "valence_top_at": "zone-boundary point k = (0, 1, 0)", "distance_to_the_next_valence_band_eV": 0.0}, "ground_state": {"method": "r²SCAN+rVV10", "program": "dft", "energy_above_hull_meV_per_atom": 82, "magnetic_order": "none"}, "notes_on_the_results": {"notes": ["The gap of these bands, 0.57 eV, is well under HSE06's with spin–orbit coupling, 1.04, so their edges may be other states than the real ones, or have other shapes."], "on_the_method": {"known_error": "These bands' gap is far from HSE06's, which our tests don't cover, and a light band's mass can then be off by a factor of two or more."}}, "run_times": {"this_property": ["r²SCAN+rVV10 single point with band energies, 6 runs (14 atoms, 80 k-points): from 8 s (bands at 23 k-points) to 24 s (bands at 144 k-points) on 16 vCPUs (AMD EPYC), summing to 98 s.", "BoltzTraP2, band interpolation and Boltzmann transport (14 atoms, 8 bands, 344 irreducible k-points): 15 s on 4 vCPUs (AMD EPYC).", "Together these used 27 vCPU-minutes."]}}